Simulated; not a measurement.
{"step": "Al(CH3)3Cl* → Al(CH3)2Cl* + CH3*", "face": "γ-TiAl(110)", "about": "Part of a network of reactions for the thermal atomic layer deposition of TiAl on itself. The slab was cut from the crystal at rev-vdW-DF2's lattice (a = 2.808, c = 4.064 Å), and is 8.4 Å thick, with its lowest 57% of atoms held and Al outermost. Its indices are those of the usual four-atom cell, whose a is √2 times that one. In rev-vdW-DF2 it had the lowest surface energy, by only 1 to 3%, of 8 endings of 5 low-index faces that aren't polar, each in its smallest cell, at chemical potentials midway between those of the film's equilibria with its two neighbouring solids. In rev-vdW-DF2's tests of this slab with Cl, CO and an adatom, a finer k-mesh than the energies' moved an energy of adsorption by up to 0.02 eV (1.3%), a wider cell (where the site was the same) by 0.02 eV (1.4%), and more held layers by 0.09 eV (6.0%), where the percentages are of those energies' mean size. The film is taken to be this form of the crystal, though it may grow in another, or be amorphous. The clean slab has no moment in rev-vdW-DF2, but r²SCAN+rVV10 has a magnetic state that is 5 meV an atom lower, which isn't used.", "method": "Plane-wave PAW DFT in our DFT code. rev-vdW-DF2 made the structures and vibrations, from starts that learned potentials proposed, and r²SCAN+rVV10, optB88-vdW and RPBE are single points on those structures. optB88-vdW is close kin to rev-vdW-DF2, so their agreement shows little, and RPBE has no dispersion, so it binds large fragments too weakly. A star marks what is adsorbed. Each fragment is alone in its cell on a clean face, where a film that grows is crowded and rough. Energies are electronic, with no zero-point energy unless they say so. The slab is Al48Ti36, with its lowest 48 atoms held, in a cell of 1.37 nm² by 27.5 Å, with a dipole correction. Its k-mesh is 2×2 shifted for structures and 3×3 for energies, which are extrapolated from a Gaussian smearing of 0.2 eV. Each energy had a search for lower electronic states. rev-vdW-DF2's also tested for a magnet, and the other methods have spin only where it found one. Wavenumbers are with the slab held still, so by the reduced mass the stretch of a bond to one of its atoms is too low, by up to about half where that atom is much the lighter. Reactants and products are each at their lowest found, and apart, from runs that aren't among those timed here. For a metal complex that any cycle doses, a whole silane, H2, O2, O3 and N2O, that is only among the forms in which it lands from the gas. Atoms count as bonded within 1.22 times the sum of their covalent radii plus 0.1 Å, and hollows of different stacking aren't told apart.", "search": "The learned potential PET-MAD began 18 scans and 40 guesses with the bonds half made, and refined the lowest, which it also tried at 24 other places. Another learned potential climbed from 32 copies of the lowest tops. DFT tried 2 of the lowest paths, and a lower one may exist. Moves between sites and conformers are taken to be faster than the step. One calculator jumped between all these structures, which is the likely cause of any warning on its trajectory's energy.", "known_errors": ["Against 15 barriers of small molecules on Ru, Rh, Ir and NiAl, derived from measurements (three are those of functionals that match molecular beams, one of them RPBE), the mean absolute error was 0.41 eV (46% of the mean size) in rev-vdW-DF2, 0.50 (55%) in r²SCAN+rVV10, 0.35 (39%) in optB88-vdW and 0.16 (18%) in RPBE. On average rev-vdW-DF2 put the 7 from the gas 0.56 eV (77%) too low, the 5 splittings on the surface 0.29 eV (31%) too low and the 3 recombinations 0.28 eV (22%) too high. In rev-vdW-DF2, 29 differences between them of over 0.2 eV (0.87 on average) were 58% off, and 86% had the right sign. So rev-vdW-DF2 missed our pass mark (0.2 eV and 25%, with differences under 50% off and 85% right in sign). RPBE met it. Trends between faces are barely tested. No measured case had a halogen, a precursor or a large ligand, or was on Mo or a silicide.", "In all 26 whole reactions that were checked against tabulated enthalpies (of metal halides, carbonyls and RuO₄), all four methods put the way from the gaseous precursor to the film too far uphill, by a mean 1.6 to 1.9 eV a molecule (47% to 57% of the mean size). Their spread doesn't show this error, and how it's shared among the steps is unknown.", "A random 162 steps were searched again on PET-MAD alone, about three times as hard and from another seed. In rev-vdW-DF2 its top was over 0.1 eV lower (about 14% of a typical barrier) in 24, and that much higher in 11. Only 10 of the lower ones were converged saddles that lead to the products, and those were at most 0.5 eV lower.", "As a test of the program alone, VASP made r²SCAN+rVV10 single points on the same structures for 1099 steps of smaller fragments without spin. Its barriers differed from our DFT code's by a mean 0.004 eV (0.6% of their mean size), and by at most 0.03."], "outcome": "The top is a saddle that was converged on DFT's forces, with a negative curvature along its mode. DFT relaxations from its two sides gave the structures before and after it. Those could stop at 0.05 eV/Å, so either may be a shelf and no true minimum.", "top_above_the_reactants_eV": {"rev-vdW-DF2": 0.29, "r²SCAN+rVV10": 0.32, "optB88-vdW": 0.3, "RPBE": 0.47, "range": "0.18 eV, 52% of their mean size (0.03 eV without RPBE)"}, "reaction_energy_eV": {"rev-vdW-DF2": -0.48, "r²SCAN+rVV10": -0.54, "optB88-vdW": -0.41, "RPBE": -0.33, "range": "0.21 eV, 48% of their mean size (0.13 eV without RPBE)", "signs": "agree"}, "rates": {"about": "By transition-state theory, at kT/h over the highest in free energy of the top and the two sides, with no tunnelling, diffusion or count of equivalent paths. Where two fragments meet, a constant is per site, and is to be multiplied by both coverages. The adsorbate's atoms vibrate harmonically on a rigid slab, with imaginary modes and those under 50 cm⁻¹ raised to that, which understates the entropy of what is loosely bound.", "°C": [200, 300, 400], "forward": {"rev-vdW-DF2_zero_point_change_to_the_top_eV": 0.0, "rev-vdW-DF2_prefactor_over_the_top_at_300_°C_per_s": "1.3e+12", "log10_rate_constant_per_s": {"rev-vdW-DF2": [9.0, 9.6, 10.0], "r²SCAN+rVV10": [8.7, 9.3, 9.7], "optB88-vdW": [8.9, 9.5, 9.9], "RPBE": [7.1, 8.0, 8.6], "range": [1.9, 1.6, 1.4], "range_without_RPBE": [0.3, 0.3, 0.3]}}, "backward": {"rev-vdW-DF2_zero_point_change_to_the_top_eV": 0.03, "rev-vdW-DF2_prefactor_over_the_top_at_300_°C_per_s": "1.3e+12", "log10_rate_constant_per_s": {"rev-vdW-DF2": [3.5, 5.0, 6.1], "r²SCAN+rVV10": [2.7, 4.3, 5.4], "optB88-vdW": [4.3, 5.6, 6.6], "RPBE": [3.3, 4.8, 5.9], "range": [1.6, 1.3, 1.2], "range_without_RPBE": [1.6, 1.3, 1.2]}}}, "in_rev-vdW-DF2": {"apart": {"Al(CH3)3Cl*": "C to 1 Al; Cl to 1 Al", "Al(CH3)2Cl*": "Al to 4 Al and 1 Ti; C to 1 Al; Cl to 1 Al", "CH3*": "C to 1 Al"}, "along_the_path": {"before": {"eV_against_the_top_on_the_structures_mesh": -0.15, "parting_Al1–C2_Å": 2.12, "bonded": "C to 1 Al; Cl to 1 Al"}, "top": {"eV_against_the_top_on_the_structures_mesh": 0.0, "parting_Al1–C2_Å": 2.23, "bonded": "Al to 1 Al; C to 1 Al; Cl to 1 Al"}, "after": {"eV_against_the_top_on_the_structures_mesh": -0.3, "parting_Al1–C2_Å": 3.14, "bonded": "Al to 2 Al; C to 1 Al; Cl to 1 Al"}}, "at_the_top": {"bonds_to_the_slab_Å": {"Al1–Al(s)": [2.99], "C2–Al(s)": [2.17], "Cl14–Al(s)": [2.29]}, "own_bonds_Å": {"Al1–C2": 2.23, "Al1–C6": 1.97, "Al1–C10": 1.97, "Al1–Cl14": 2.52}, "bader_charge_e": -0.99, "bader_charges_e": {"Al1": 2.21, "C2": -0.9, "C6": -0.71, "C10": -0.69, "Cl14": -0.88}, "work_function_eV": {"clean": 4.29, "with_it": 4.45}, "largest_move_of_a_slab_atom_Å": 0.29, "wavenumbers_cm-1": "49i 42 51 62 77 104 128 150 152 159 174 190 254 255 302 346 534 574 598 633 672 686 706 715 1184 1186 1210 1365 1393 1397 1401 1405 1410 2887 2918 2922 2931 2987 2988 2995 3011 3015", "structure_Å": "Al1 0.00 0.00 2.88; C2 -2.15 -0.23 2.34; H3 -2.07 0.30 3.31; H4 -3.02 0.28 1.89; H5 -2.45 -1.27 2.55; C6 0.13 1.90 3.38; H7 -0.84 2.39 3.55; H8 0.71 1.98 4.32; H9 0.67 2.49 2.63; C10 0.03 -1.66 3.94; H11 -0.88 -1.78 4.55; H12 0.90 -1.68 4.62; H13 0.11 -2.54 3.29; Cl14 2.48 -0.19 2.46; Al(s) -1.47 -0.14 0.28; Al(s) 2.54 -0.14 0.18"}}, "run_times": ["a search for a fragment's poses with the learned potential PET-MAD (98 atoms): 572 s on 16 vCPUs (AMD EPYC).", "a search for a step's saddles with the learned potential PET-MAD (98 atoms): 1,417 s on 16 vCPUs (Intel Xeon).", "rev-vdW-DF2 search for a saddle and its ends in our DFT code, with the learned potential PET-MAD choosing the steps (98 atoms): 529 s on 16 vCPUs (AMD EPYC).", "rev-vdW-DF2 relaxation of a slab in our DFT code (84 atoms): 24 s on 16 vCPUs (AMD EPYC).", "rev-vdW-DF2 single point on a slab in our DFT code, with a search for lower electronic states, 3 runs (84 to 98 atoms): 22 to 315 s each on 16 vCPUs (AMD EPYC).", "r²SCAN+rVV10 single point on a slab in our DFT code, with a search for lower electronic states, 2 runs (84 to 98 atoms): 122 to 481 s each on 16 vCPUs (AMD EPYC, Intel Xeon).", "optB88-vdW single point on a slab in our DFT code, with a search for lower electronic states, 2 runs (84 to 98 atoms): 37 to 98 s each on 16 vCPUs (AMD EPYC, Intel Xeon).", "RPBE single point on a slab in our DFT code, with a search for lower electronic states, 2 runs (84 to 98 atoms): 27 to 62 s each on 16 vCPUs (AMD EPYC).", "searches for saddles and their ends with a learned potential, and not DFT (98 atoms): 24 s on one shared H100.", "rev-vdW-DF2 force constants of an adsorbate by finite differences in our DFT code, 3 runs (98 atoms): 338 to 1,860 s each on 16 vCPUs (AMD EPYC, Intel Xeon)."]}